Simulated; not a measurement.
{"formula": "BaMg(CO3)2", "space_group": "R-3", "property": "point defect", "of": {"defect": "K on Ba's site"}, "method": {"name": "r²SCAN supercell at one k-point, searched from several starting structures in PBEsol, relaxed in VASP, given its energies by single points in our DFT code, corrected for its size, and set against HSE06's band edges", "program": "VASP 6.6.1 for the supercells' structures, with our DFT code for their energies, our DFT code for the band edges and the permittivity, and pydefect 0.10.1 for the correction", "known_error": "Twenty-four acceptors' levels were 0.26 eV from measured ones on average, and mostly too deep, and localised holes were up to 0.8 eV too deep; formation energies were 0.5 eV off for Schottky and Frenkel pairs, nearly all in halides, and a like calculation of neutral oxygen vacancies was 0.8 eV off. All those tests but the oxygen vacancies' had VASP's energies for the supercells, and not our DFT code's. The cells weren't relaxed again in our DFT code, which would usually change the energies only slightly. A capture's relaxation and emission peak are more sensitive to that."}, "notes": ["Charges from +1 to −1 were calculated, in a supercell of 60 atoms whose images lie 9.5 Å apart. There, at one mean-value k-point, away from Γ, VASP relaxed eight defect structures with PBEsol, and then, with r²SCAN, the best at each charge that the defect held. A relaxation stops, often at its first step in the second functional, once it is predicted to gain under 4 meV more in the first or 8 meV in the second, and that gain is counted. One that runs out of steps may have up to 50 meV left. The size correction (after Kumagai and Oba) uses a static permittivity of 9.2 to 12.8 by axis.", "The remaining notes are on the crystal's structure and ground state.", "The gap in r²SCAN is typically 20 to 30% too narrow, by our tests."], "caution": "Some of these results are doubtful; see the notes after them.", "values": {"host_band_gap_eV": 6.25, "stable_charges": [0, -1], "further_charges_may_be_stable": true, "transition_levels": [{"charges": "0/-1", "above_valence_band_eV": 1.44, "below_conduction_band_eV": 4.82, "kind": "hole localised at the defect"}], "formation_energy_with_fermi_level_at_valence_band_top_eV": {"0": 0.8, "-1": 2.23}, "formation_energy_with_fermi_level_in_mid_gap_eV": -0.89, "growth_for_these_energies": {"favours_the_defect": "most", "chemical_potentials_from_elements_at_0_K_eV": {"K": -3.11, "Ba": -6.86}, "in_equilibrium_with": ["O₂ gas at 1000 K and 1 bar", "solid BaCO₃ from the Materials Project", "solid K₂C₂O₅ from our own calculations"]}, "unpaired_electrons": {"0": 1, "-1": 0}, "capture_of_a_carrier": {"charge_before": 0, "captures": "electron", "zero_phonon_line_eV": 4.82, "relaxation_energy_eV": 1.19, "mean_phonon_energy_meV": 81, "huang_rhys_factor": null, "classical_barrier_to_nonradiative_capture_eV": 2.78, "emission_peak_if_radiative_eV": 3.63, "emission_width_at_300_K_eV": 0.76}}, "structure": {"cell": {"a": 5.031, "c": 16.669}, "sites": [["Ba", "3a", 0, 0, 0], ["Mg", "3b", 0, 0, 0.5], ["C", "6c", 0, 0, 0.2395], ["O", "18f", 0.0408, 0.4908, 0.9083]], "relaxed_in": "r²SCAN", "starting_structure": "a calculated one from the Alexandria database"}, "ground_state": {"method": "r²SCAN", "program": "our DFT code", "energy_above_hull_meV_per_atom": 2, "magnetic_order": "none"}, "notes_on_the_results": {"notes": ["Aligned by the mean electrostatic potential, HSE06's valence-band top lies 0.90 eV below r²SCAN's, and its conduction-band bottom 0.45 eV above r²SCAN's, whose gap is 4.90 eV with the supercell's settings. Unless it is said below, a deep level stays put while those edges move, so its depth changes by that edge's shift.", "The formation energies and levels are from single points in our DFT code with r²SCAN, at the same k-point, on the structures that VASP relaxed: the perfect cell's and the defect's at a charge of −1, and also as the trapped hole distorts it. The elements' energies are our DFT code's too, as the chemical potentials are. The structures, the spins, the orbitals that decide which states count and the relaxation that follows a capture are VASP's. So are r²SCAN's own gap and band edges above, and the energy by which the perfect crystal traps a carrier, which therefore compares only roughly with the energies here.", "At the level (0/−1) the hole is localised on and around one O (one with 1 Ba, 1 C, 1 K and 1 Mg neighbours). Its energy is taken from the orbital that it empties, in the distorted cell with that orbital filled, since r²SCAN would spread it out, and moves with the valence-band top from r²SCAN to HSE06. It isn't known whether the defect can turn positive, since no starting structure put a second hole into the first one's distortion.", "At a charge of −1, it has 12 O at 2.85 to 3.20 Å and 6 C at 3.32 Å, where Ba had 12 O at 2.82 to 3.08 Å and 6 C at 3.30 Å. At a charge of 0 the defect has the localised hole. 47% of its orbital is on one O, with 48% in all on two more O nearby. The first O's bond to C, of 1.28 Å, hardly changes, its bond to Mg, of 2.04 Å, lengthens by 0.12 Å, its bond to K, of 2.85 Å, lengthens by 0.15 Å, and its bond to Ba, of 3.12 Å, lengthens by 0.23 Å.", "These energies put the crystal 2 meV per atom above its competing phases of other formulas, which is within the functional's error, so it is taken as level with them, which narrows the chemical potentials' range or fixes them.", "At a charge of 0 the defect can capture an electron from the conduction-band bottom, which frees 4.82 eV. The atoms then move, by 3.9 amu^½ Å in mass-weighted distance, and give 1.19 eV to phonons, so the emission peaks at 3.63 eV. Of that relaxation, 0.49 eV is the correction for the cell's size, mostly for the ions' polarisation beyond it. The motion and its forces are only those within the cell. By the forces that set off that motion, the phonons' mean energy is 81 meV, and so the Huang–Rhys factor is 15. That makes the band 0.73 eV wide at half its height in the cold, and 0.76 eV at 300 K. The two states' parabolas cross 2.8 eV up, which is the classical barrier to capture without light. Any error in HSE06's gap passes into these energies. Stiff modes rule the phonons' mean energy, and far softer ones the atoms' motion, so that Huang–Rhys factor can't be trusted. The electron is taken from its band's edge, though by this method it first traps itself in this crystal, by 1.62 eV, which would lower the zero-phonon line by as much. In our tests in GaN, this method's emission peaks were 0.15 to 0.9 eV too low.", "By this method a hole also traps itself in the perfect crystal, by 0.81 eV, so no more than the rest of its depth binds it to the defect.", "O₂ is taken as no richer than at 1000 K and 1 bar, and all else is at 0 K. With the Fermi level less than 4.02 eV below the conduction-band bottom its energy is below zero, so it would form until it had pushed the Fermi level back.", "Only the nearest neighbours are listed, so longer bonds may be left out. HSE06 often makes so wide a gap too narrow, by a few tenths of an eV or, in the widest, by over 2 eV, so levels may lie further from one edge or both than is given, and one just inside the true gap may be missed. The edges' error also passes into the formation energies of charged states, and of those with a shallow or localised carrier.", "Another form of this crystal is 1 meV per atom lower, so this one may be unstable to a distortion that this supercell can't hold."]}, "run_times": {"this_property": ["Our DFT code, r²SCAN single point, 2 runs (10 atoms): 4 s (81 k-points) and 7 s (320 k-points) on 4 vCPUs (Intel Xeon).", "Our DFT code, HSE06 single point (10 atoms, 50 k-points): 8 s on 16 vCPUs (AMD EPYC).", "Our DFT code, r²SCAN single point with band energies (10 atoms, 196 k-points, bands at 4 k-points): 7 s on 4 vCPUs (Intel Xeon).", "Our DFT code, r²SCAN DFPT Γ-point phonons, permittivity and Born charges with their ground state (10 atoms, 81 k-points, further k-points of its own for the field's response): 10 s on 16 vCPUs (AMD EPYC).", "pydefect, finite-size charge corrections, 14 runs: 2 to 4 s each on 4 vCPUs (AMD EPYC), summing to 40 s.", "Our DFT code, r²SCAN single point, 3 runs (60 atoms, 1 k-point): from 19 s to 26 s (charged cell) on 4 vCPUs (Intel Xeon), summing to 69 s.", "Our DFT code, r²SCAN single point with band energies (10 atoms, 196 k-points, bands at 16 k-points): 14 s on 4 vCPUs (Intel Xeon).", "Its runs, timed or not, include those on the perfect crystal, and any on an element, but not those behind its hull of competing phases."]}}